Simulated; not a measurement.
{"formula": "La3Ga5SnO14", "space_group": "P321", "property": "point defect", "of": {"defect": "O vacancy", "site": ["O", "6g", 0.0828, 0.2266, 0.7585]}, "method": {"name": "r²SCAN supercell at one k-point, searched from several starting structures in PBEsol, corrected for its size, and set against HSE06's band edges", "program": "VASP 6.6.1, with our DFT code for the band edges and the permittivity, and pydefect 0.10.1 for the correction", "known_error": "Seven anion vacancies' levels were 0.6 eV from measured ones on average; formation energies were 0.5 eV off for Schottky and Frenkel pairs, nearly all in halides, and a like calculation of neutral oxygen vacancies was 0.8 eV off."}, "notes": ["The remaining notes are on the crystal's structure and ground state.", "The gap in r²SCAN is typically 20 to 30% too narrow, by our tests."], "caution": "Some of these results are doubtful; see the notes after them.", "values": {"host_band_gap_eV": 5.18, "stable_charges": [2, 0], "further_charges_may_be_stable": true, "transition_levels": [{"charges": "+2/0", "above_valence_band_eV": 3.0, "below_conduction_band_eV": 2.17}], "formation_energy_with_fermi_level_at_valence_band_top_eV": {"+2": -4.45, "+1": -1.09, "0": 1.56}, "formation_energy_with_fermi_level_in_mid_gap_eV": 0.72, "growth_for_these_energies": {"favours_the_defect": "most", "chemical_potentials_from_elements_at_0_K_eV": {"O": -2.97}, "in_equilibrium_with": ["elemental Sn", "solid La₃Ga₅O₁₂ from the Materials Project"]}, "opposite_growth": {"chemical_potentials_from_elements_at_0_K_eV": {"O": -1.1}, "in_equilibrium_with": ["O₂ gas at 1000 K and 1 bar"], "adds_to_formation_energy_eV": 1.87}, "capture_of_a_carrier": {"charge_before": 0, "captures": "hole", "zero_phonon_line_eV": 2.65, "relaxation_energy_eV": 1.29, "mean_phonon_energy_meV": 42, "huang_rhys_factor": 30.5, "classical_barrier_to_nonradiative_capture_eV": 0.35, "emission_peak_if_radiative_eV": 1.35, "emission_width_at_300_K_eV": 0.67}}, "structure": {"cell": {"a": 8.281, "c": 5.167}, "sites": [["La", "3e", 0.4279, 0, 0], ["Ga", "2d", "1/3", "2/3", 0.4697], ["Ga", "3f", 0.7558, 0, 0.5], ["Sn", "1a", 0, 0, 0], ["O", "2d", "1/3", "2/3", 0.8191], ["O", "6g", 0.0828, 0.2266, 0.7585], ["O", "6g", 0.147, 0.6886, 0.3049]], "relaxed_in": "r²SCAN", "starting_structure": "a measured one from the Crystallography Open Database"}, "ground_state": {"method": "r²SCAN", "program": "our DFT code", "energy_above_hull_meV_per_atom": 0, "magnetic_order": "none"}, "notes_on_the_results": {"notes": ["By its imaginary polar vibration the perfect crystal would distort at 0 K, and these numbers are for the undistorted form.", "Charges from +2 to 0 were calculated, in a supercell of 69 atoms whose images lie 9.8 Å apart. There, at one mean-value k-point, away from Γ, VASP relaxed nine defect structures with PBEsol, and then, with r²SCAN, the best at each charge that the defect held. A relaxation stops, often at its first step in the second functional, once it is predicted to gain under 4 meV more in the first or 8 meV in the second, and that gain is counted. One that runs out of steps may have up to 50 meV left. The size correction (after Kumagai and Oba) uses a static permittivity taken as 19 to 112 by axis. In our DFT code's perturbation theory with r²SCAN a polar vibration is imaginary, at 20i cm⁻¹, so the crystal has no static permittivity of its own, and that vibration is taken as real and very soft. Of three sites it is on the one that is lowest at a charge of +2, by 0.09 and 0.15 eV in PBEsol. Its other charges were started only there, and on another site its levels may differ.", "Aligned by the mean electrostatic potential, HSE06's valence-band top lies 0.77 eV below r²SCAN's, and its conduction-band bottom 0.30 eV above r²SCAN's, whose gap is 4.11 eV with the supercell's settings. These values leave out spin–orbit coupling, which hardly changes the ground state's gap. Unless it is said below, a deep level stays put while those edges move, so its depth changes by that edge's shift.", "The level (+2/0) takes more than one electron at once (negative U), and there the charge +1 lies 0.36 eV higher.", "At a charge of +2, its nearest Ga (at first 1.84 Å away) moves about 0.25 Å outwards, and its nearest Sn (at first 2.06 Å away) moves about 0.25 Å outwards. At a charge of 0, its nearest Ga (at first 1.84 Å away) moves about 0.15 Å inwards, and its nearest Sn (at first 2.06 Å away) moves about 0.2 Å inwards.", "At a charge of 0 the defect can capture a hole from the valence-band top, which frees 2.65 eV. The atoms then move, by 7.4 amu^½ Å in mass-weighted distance, and give 1.29 eV to phonons, so the emission peaks at 1.35 eV. Of that relaxation, 0.41 eV is the correction for the cell's size, mostly for the ions' polarisation beyond it. The motion and its forces are only those within the cell. By the forces that set off that motion, the phonons' mean energy is 42 meV, and so the Huang–Rhys factor is 30. That makes the band 0.55 eV wide at half its height in the cold, and 0.67 eV at 300 K. The two states' parabolas cross 0.35 eV up, which is the classical barrier to capture without light. Any error in HSE06's gap passes into these energies. This capture is at the level (+1/0), 2.65 eV above the valence-band top and 2.53 eV below the conduction-band bottom. That isn't among the levels above, since the state at a charge of +1 misses being stable by 0.36 eV where it comes nearest. In that state, with one unpaired electron and 51% of the atoms' spin on one Sn and two O, its nearest Ga (at first 1.84 Å away) moves about 0.1 Å outwards, and its nearest Sn (at first 2.06 Å away) moves about 0.05 Å inwards. Stiff modes rule the phonons' mean energy, so the Huang–Rhys factor is a lower bound. The hole is taken from its band's edge, though by this method it first traps itself in this crystal, by 0.78 eV, which would lower the zero-phonon line by as much. In our tests in GaN, this method's emission peaks were 0.15 to 0.9 eV too low.", "No run was made at a negative charge, since the search stops where PBEsol shows no level of the defect's own for more electrons, so such a state isn't ruled out.", "O₂ is taken as no richer than at 1000 K and 1 bar, and all else is at 0 K. With the Fermi level less than 2.23 eV above the valence-band top its energy is below zero, so it would form until it had pushed the Fermi level back.", "HSE06 often makes so wide a gap too narrow, by a few tenths of an eV or, in the widest, by over 2 eV, so levels may lie further from one edge or both than is given, and one just inside the true gap may be missed. The edges' error also passes into the formation energies of charged states, and of those with a shallow or localised carrier."]}, "run_times": {"this_property": ["Our DFT code, r²SCAN single point (23 atoms, 36 k-points): 14 s on 4 vCPUs (AMD EPYC).", "Our DFT code, HSE06 single point with band energies (23 atoms, 36 k-points, bands at 1 k-point): 1.8 min on 16 vCPUs (AMD EPYC).", "Our DFT code, r²SCAN single point with band energies (23 atoms, 72 k-points, bands at 4 k-points): 20 s on 4 vCPUs (AMD EPYC).", "Our DFT code, r²SCAN DFPT Γ-point phonons, permittivity and Born charges with their ground state (23 atoms, 36 k-points, further k-points of its own for the field's response): 80 s on 16 vCPUs (AMD EPYC).", "pydefect, finite-size charge corrections, 10 runs: 2 to 7 s each on 4 vCPUs, summing to 33 s.", "Its runs, timed or not, include those on the perfect crystal, and any on an element, but not those behind its hull of competing phases."]}}